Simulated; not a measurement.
{"series": "Permittivity and gap: perovskite ATiO₃ with 2 Nd for A and 2 Al for Ti in 8 formula units, with its cations in a quasi-random order, stress-free", "what_changes": "A", "about": "These values are gathered from the members' own records, and the series may have further members that aren't given here. A pair of members is compared in the methods that have both. The methods disagree on it if two put it in opposite orders, each by more than any stated margin, and it's otherwise too close to tell if one is within that margin. Signs are counted likewise. A percentage is null where the mean size is within the margin. Agreement between methods doesn't show that they're right.", "quantities": [{"quantity": "1000 over the mean static permittivity", "methods_and_checks": [{"for": ["Ba"], "about": "DFT in VASP at 0 K, in small ordered cells, from structures that the learned potential PET-MAD proposed. Each functional has its own relaxations. A ferroelectric cell's permittivity is that of one frozen domain. So a dopant or strain that makes it more polar can lower it here, and yet raise it at room temperature, by bringing the Curie point nearer. No such permittivity has a check against measurements. Of the checks against measurements that bear on such cells, r²SCAN+rVV10 passed 2 and missed 3, as the members' records say. It missed the check of changes with doping and alloying. A doped cell is one arrangement in one shape of cell, either of which can decide the sign of a change."}, {"for": ["Ca"], "about": "DFT in VASP at 0 K, in small ordered cells, from structures that the learned potential PET-MAD proposed. Each functional has its own relaxations. A ferroelectric cell's permittivity is that of one frozen domain. So a dopant or strain that makes it more polar can lower it here, and yet raise it at room temperature, by bringing the Curie point nearer. No such permittivity has a check against measurements. Of the checks against measurements that bear on such cells, r²SCAN+rVV10 passed 2 and missed 3, as the members' records say. It missed the check of changes with doping and alloying. A doped cell is one arrangement in one shape of cell, either of which can decide the sign of a change. Undoped CaTiO₃'s permittivity in r²SCAN+rVV10 is about 290 to 590 along its axes, against a measured 170 at room temperature (quoted by Železný and others)."}, {"for": ["Sr"], "about": "DFT in VASP at 0 K, in small ordered cells, from structures that the learned potential PET-MAD proposed. Each functional has its own relaxations. A ferroelectric cell's permittivity is that of one frozen domain. So a dopant or strain that makes it more polar can lower it here, and yet raise it at room temperature, by bringing the Curie point nearer. No such permittivity has a check against measurements. Of the checks against measurements that bear on such cells, r²SCAN+rVV10 passed 2 and missed 3, as the members' records say. It missed the check of changes with doping and alloying. A doped cell is one arrangement in one shape of cell, either of which can decide the sign of a change. Undoped SrTiO₃ is slightly ferroelectric here in r²SCAN+rVV10 and PBEsol, but not in the LDA, so a change that undoes this can raise its permittivity. The real crystal isn't polar even when cold, because of its ions' quantum motion, which is left out here."}], "members": [{"member": "Ba", "note": "As the cell repeats, its added Nd and Al atoms form endless rows of sites under 4 Å apart. By formal charges, its ions' shifts give a polarisation in µC/cm² of 11 in r²SCAN+rVV10, 12.2 in PBEsol and 8.8 in the LDA. Its own record lists a doubt.", "r²SCAN+rVV10": 8.1, "PBEsol": 6.8, "LDA": 4.5}, {"member": "Ca", "note": "As the cell repeats, its added Nd and Al atoms form endless rows of sites under 4 Å apart. By formal charges, its ions' shifts give a polarisation in µC/cm² of 3 in r²SCAN+rVV10, 3.6 in PBEsol and 2.5 in the LDA. Its own record lists a doubt.", "r²SCAN+rVV10": 8.1, "PBEsol": 6.2, "LDA": 12.9}, {"member": "Sr", "note": "As the cell repeats, its added Nd and Al atoms form endless rows of sites under 4 Å apart. By formal charges, its ions' shifts give a polarisation in µC/cm² of 2.8 in r²SCAN+rVV10, 4.2 in PBEsol and 2.3 in the LDA. Its own record lists a doubt.", "r²SCAN+rVV10": 5.4, "PBEsol": 6.9, "LDA": 6.5}], "agreement": {"margin": 0.3, "all methods": {"on_each_member's_sign": {"agree": 3, "disagree": 0}, "on_each_pair's_order": {"agree": 0, "disagree": 3}}, "PBEsol against r²SCAN+rVV10": {"on_each_member's_sign": {"agree": 3, "disagree": 0}, "on_each_pair's_order": {"agree": 0, "disagree": 1, "too_close_to_tell": 2}, "mean_difference": -0.567, "mean_absolute_difference_as_percent_of_the_mean_size": 21.8, "mean_absolute_difference_in_changes_between_members_as_percent_of_their_mean_size": 125.9}, "LDA against r²SCAN+rVV10": {"on_each_member's_sign": {"agree": 3, "disagree": 0}, "on_each_pair's_order": {"agree": 1, "disagree": 1, "too_close_to_tell": 1}, "mean_difference": 0.767, "mean_absolute_difference_as_percent_of_the_mean_size": 44.0, "mean_absolute_difference_in_changes_between_members_as_percent_of_their_mean_size": 311.1}}}, {"quantity": "the permittivity between fields of ±1 MV/cm along the most polarisable axis", "methods_and_checks": ["DFT in VASP at 0 K, in small ordered cells, from structures that the learned potential PET-MAD proposed. Each functional has its own relaxations. Of the checks against measurements that bear on such cells, r²SCAN+rVV10 passed none and missed 1, as the members' records say. A doped cell is one arrangement in one shape of cell, either of which can decide the sign of a change."], "members": [{"member": "Ba", "note": "As the cell repeats, its added Nd and Al atoms form endless rows of sites under 4 Å apart. The field switches it in r²SCAN+rVV10 and PBEsol. Its own record lists a doubt.", "r²SCAN+rVV10": 170.0, "PBEsol": 176.0, "LDA": 161.0}, {"member": "Ca", "note": "As the cell repeats, its added Nd and Al atoms form endless rows of sites under 4 Å apart. Its own record lists a doubt.", "r²SCAN+rVV10": 103.0, "PBEsol": 110.0, "LDA": 83.7}, {"member": "Sr", "note": "As the cell repeats, its added Nd and Al atoms form endless rows of sites under 4 Å apart. The field switches it in r²SCAN+rVV10 and PBEsol. Its own record lists a doubt.", "r²SCAN+rVV10": 127.0, "PBEsol": 140.0, "LDA": 111.0}], "agreement": {"margin": 4.8, "all methods": {"on_each_member's_sign": {"agree": 3, "disagree": 0}, "on_each_pair's_order": {"agree": 3, "disagree": 0}}, "PBEsol against r²SCAN+rVV10": {"on_each_member's_sign": {"agree": 3, "disagree": 0}, "on_each_pair's_order": {"agree": 3, "disagree": 0}, "mean_difference": 8.67, "mean_absolute_difference_as_percent_of_the_mean_size": 6.5, "mean_absolute_difference_in_changes_between_members_as_percent_of_their_mean_size": 10.4}, "LDA against r²SCAN+rVV10": {"on_each_member's_sign": {"agree": 3, "disagree": 0}, "on_each_pair's_order": {"agree": 3, "disagree": 0}, "mean_difference": -14.8, "mean_absolute_difference_as_percent_of_the_mean_size": 11.1, "mean_absolute_difference_in_changes_between_members_as_percent_of_their_mean_size": 15.4}}}, {"quantity": "the gap, in eV", "methods_and_checks": ["DFT in VASP at 0 K, in small ordered cells, from structures that the learned potential PET-MAD proposed. Each functional has its own relaxations, but for the hybrids and any G₀W₀, which are on the r²SCAN+rVV10 structures. Of the checks against measurements that bear on such cells, HSE06 passed 1 and missed none, as the members' records say. A doped cell is one arrangement in one shape of cell, either of which can decide the sign of a change."], "members": [{"member": "Ba", "note": "As the cell repeats, its added Nd and Al atoms form endless rows of sites under 4 Å apart. Its own record lists a doubt.", "r²SCAN+rVV10": 2.3, "PBEsol": 1.97, "LDA": 1.84, "HSE06": 3.41, "dielectric-dependent hybrid": 3.44}, {"member": "Ca", "note": "As the cell repeats, its added Nd and Al atoms form endless rows of sites under 4 Å apart. Its own record lists a doubt.", "r²SCAN+rVV10": 2.58, "PBEsol": 2.24, "LDA": 2.25, "HSE06": 3.75, "dielectric-dependent hybrid": 3.82}, {"member": "Sr", "note": "As the cell repeats, its added Nd and Al atoms form endless rows of sites under 4 Å apart. Its own record lists a doubt.", "r²SCAN+rVV10": 2.32, "PBEsol": 2.01, "LDA": 1.97, "HSE06": 3.46, "dielectric-dependent hybrid": 3.51}], "agreement": {"margin": 0.02, "all methods": {"on_each_member's_sign": {"agree": 3, "disagree": 0}, "on_each_pair's_order": {"agree": 2, "disagree": 0, "too_close_to_tell": 1}}, "PBEsol against r²SCAN+rVV10": {"on_each_member's_sign": {"agree": 3, "disagree": 0}, "on_each_pair's_order": {"agree": 2, "disagree": 0, "too_close_to_tell": 1}, "mean_difference": -0.327, "mean_absolute_difference_as_percent_of_the_mean_size": 13.6, "mean_absolute_difference_in_changes_between_members_as_percent_of_their_mean_size": 10.7}, "LDA against r²SCAN+rVV10": {"on_each_member's_sign": {"agree": 3, "disagree": 0}, "on_each_pair's_order": {"agree": 2, "disagree": 0, "too_close_to_tell": 1}, "mean_difference": -0.38, "mean_absolute_difference_as_percent_of_the_mean_size": 15.8, "mean_absolute_difference_in_changes_between_members_as_percent_of_their_mean_size": 46.4}, "HSE06 against r²SCAN+rVV10": {"on_each_member's_sign": {"agree": 3, "disagree": 0}, "on_each_pair's_order": {"agree": 2, "disagree": 0, "too_close_to_tell": 1}, "mean_difference": 1.14, "mean_absolute_difference_as_percent_of_the_mean_size": 47.5, "mean_absolute_difference_in_changes_between_members_as_percent_of_their_mean_size": 21.4}, "dielectric-dependent hybrid against r²SCAN+rVV10": {"on_each_member's_sign": {"agree": 3, "disagree": 0}, "on_each_pair's_order": {"agree": 2, "disagree": 0, "too_close_to_tell": 1}, "mean_difference": 1.19, "mean_absolute_difference_as_percent_of_the_mean_size": 49.6, "mean_absolute_difference_in_changes_between_members_as_percent_of_their_mean_size": 35.7}}}]}